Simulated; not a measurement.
{"series": "Reduction of V(IV) with 1 × fluoride, at a net charge of q, to V(III), with a proton for each electron", "what_changes": "the net charge q, by protons", "about": "These values are gathered from the members' own records, and the series may have further members that aren't given here. A pair of members is compared in the methods that have both. The methods disagree on it if two put it in opposite orders, each by more than any stated margin, and it's otherwise too close to tell if one is within that margin. Signs are counted likewise. A percentage is null where the mean size is within the margin. Agreement between methods doesn't show that they're right.", "quantities": [{"quantity": "standard potential against the hydrogen electrode, in V, with 12 outer waters", "methods_and_checks": ["Single points in def2-TZVPD and SMD water, with any CCSD(T) in a local approximation (DLPNO) and near its basis limit, on B3LYP-D4's structures and vibrations of the lowest forms that a learned potential proposed, at 25 °C. Any CCSD(T) has ωB97M-V's outer waters. All methods share their arrangements, which scatter by about 6 kJ/mol a solute, so small differences between members may be chance. Against 76 potentials that were measured, or follow from measured constants, ωB97M-V's values with 12 outer waters were 0.20 V off on average (34% of their mean size), with a mean error of +0.12. The other methods' average misses were: PBE0-D3(BJ) 0.19, r²SCAN-D4 0.31, CCSD(T) 0.08 (on 12). Between like-charged cases that differ only in the ion or the ligand, the 104 changes were off by 35% of their measured mean size, and 96% of the 83 of 0.2 V or more had the right sign. Within one oxidation state, the 46 changes were off by 14% of their measured mean size, and 100% of the 35 of 0.2 V or more had the right sign. The check of ωB97M-V, whose marks were 0.3 V, 50% and 85%, was passed."], "members": [{"member": "q = +1", "note": "[VOF(H₂O)₄]⁺ + H⁺ + e⁻ ⇌ [VF(OH)(H₂O)₄]⁺.", "ωB97M-V": 0.68, "PBE0-D3(BJ)": 0.59, "r²SCAN-D4": 0.12}, {"member": "q = 0", "note": "[VOF(OH)(H₂O)₃] + H⁺ + e⁻ ⇌ [VF(OH)₂(H₂O)₃]. Its record lists a doubt.", "ωB97M-V": 0.68, "PBE0-D3(BJ)": 0.57, "r²SCAN-D4": 0.14}], "agreement": {"margin": 0.05, "all methods": {"on_each_member's_sign": {"agree": 2, "disagree": 0}, "on_each_pair's_order": {"agree": 0, "disagree": 0, "too_close_to_tell": 1}}, "PBE0-D3(BJ) against ωB97M-V": {"on_each_member's_sign": {"agree": 2, "disagree": 0}, "on_each_pair's_order": {"agree": 0, "disagree": 0, "too_close_to_tell": 1}, "mean_difference": -0.1, "mean_absolute_difference_as_percent_of_the_mean_size": 14.7, "mean_absolute_difference_in_changes_between_members_as_percent_of_their_mean_size": null}, "r²SCAN-D4 against ωB97M-V": {"on_each_member's_sign": {"agree": 2, "disagree": 0}, "on_each_pair's_order": {"agree": 0, "disagree": 0, "too_close_to_tell": 1}, "mean_difference": -0.55, "mean_absolute_difference_as_percent_of_the_mean_size": 80.9, "mean_absolute_difference_in_changes_between_members_as_percent_of_their_mean_size": null}}}, {"quantity": "standard potential against the hydrogen electrode, in V, with no outer waters", "methods_and_checks": ["Single points in def2-TZVPD and SMD water, with any CCSD(T) in a local approximation (DLPNO) and near its basis limit, on B3LYP-D4's structures and vibrations of the lowest forms that a learned potential proposed, at 25 °C. Each species' form was chosen by ωB97M-V, allowing for outer waters, and so needn't be its lowest without them, or in another method. Against 76 potentials that were measured, or follow from measured constants, ωB97M-V's values with no outer waters were 0.47 V off on average (83% of their mean size), with a mean error of +0.43. The other methods' average misses were: PBE0-D3(BJ) 0.36, r²SCAN-D4 0.27, LC-ωPBE-D3(BJ) 0.44, CCSD(T) 0.29 (on 12). Between like-charged cases that differ only in the ion or the ligand, the 104 changes were off by 29% of their measured mean size, and 99% of the 83 of 0.2 V or more had the right sign. Within one oxidation state, the 46 changes were off by 18% of their measured mean size, and 100% of the 35 of 0.2 V or more had the right sign. The check of ωB97M-V, whose marks were 0.3 V, 50% and 85%, was missed."], "members": [{"member": "q = +1", "note": "[VOF(H₂O)₄]⁺ + H⁺ + e⁻ ⇌ [VF(OH)(H₂O)₄]⁺.", "ωB97M-V": 0.63, "PBE0-D3(BJ)": 0.54, "r²SCAN-D4": 0.1, "LC-ωPBE-D3(BJ)": 0.6}, {"member": "q = 0", "note": "[VOF(OH)(H₂O)₃] + H⁺ + e⁻ ⇌ [VF(OH)₂(H₂O)₃]. Its record lists a doubt.", "ωB97M-V": 0.55, "PBE0-D3(BJ)": 0.44, "r²SCAN-D4": 0.01, "LC-ωPBE-D3(BJ)": 0.53}], "agreement": {"margin": 0.05, "all methods": {"on_each_member's_sign": {"agree": 1, "disagree": 0, "too_close_to_tell": 1}, "on_each_pair's_order": {"agree": 1, "disagree": 0}}, "PBE0-D3(BJ) against ωB97M-V": {"on_each_member's_sign": {"agree": 2, "disagree": 0}, "on_each_pair's_order": {"agree": 1, "disagree": 0}, "mean_difference": -0.1, "mean_absolute_difference_as_percent_of_the_mean_size": 16.9, "mean_absolute_difference_in_changes_between_members_as_percent_of_their_mean_size": 25.0}, "r²SCAN-D4 against ωB97M-V": {"on_each_member's_sign": {"agree": 1, "disagree": 0, "too_close_to_tell": 1}, "on_each_pair's_order": {"agree": 1, "disagree": 0}, "mean_difference": -0.535, "mean_absolute_difference_as_percent_of_the_mean_size": 90.7, "mean_absolute_difference_in_changes_between_members_as_percent_of_their_mean_size": 12.5}, "LC-ωPBE-D3(BJ) against ωB97M-V": {"on_each_member's_sign": {"agree": 2, "disagree": 0}, "on_each_pair's_order": {"agree": 1, "disagree": 0}, "mean_difference": -0.025, "mean_absolute_difference_as_percent_of_the_mean_size": 4.2, "mean_absolute_difference_in_changes_between_members_as_percent_of_their_mean_size": 12.5}}}]}